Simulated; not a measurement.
{"property": "capture of carriers at a defect's level", "host": "α-quartz SiO₂", "formula": "SiO2", "space_group": "P3_221", "defect": "Ga on a site of Si next to S on a site of O", "symbol": "Ga_Si–S_O", "level": "(+3/+2)", "series": ["Capture at the levels of Ga_Si–S_O in α-quartz SiO₂", "Capture at the (+3/+2) level of Ga_Si in α-quartz SiO₂, alone and with a neighbouring defect", "Capture at the (+3/+2) level of S_O in α-quartz SiO₂, alone and with a neighbouring defect"], "method": "Every value is calculated by DFT, and not measured, in our plane-wave PAW DFT code. Each is under its method's name: the screened hybrid HSE06; DD-r²SCAN, which is r²SCAN with a share of 1/ε∞ = 0.417 of unscreened exact exchange; the middle-range hybrid HISS; or plain r²SCAN, whose gap is too narrow. The cell has 144 sites, on r²SCAN's lattice, with one mean-value k-point and smooth cutoffs centred on 510 eV (HSE06 and HISS) and 540 eV (DD-r²SCAN and r²SCAN). Each charge's start came from a search of many sites, shapes and spins in r²SCAN and HSE06, on an earlier build. HSE06 relaxed those starts. To find two states that a downhill path joins, one charge's structure is then given the other charge and relaxed. Each method relaxed both states at those spins, and followed each along the line through the minima, with closed shells kept unpolarised. Lower electronic states were searched for at both minima's structures, and not at the other points. The points take a looser SCF tolerance than the default, which moved a test's energy by under 0.2 meV. Where the carrier leaves its orbital on the defect, the difference of the two curves is extended as a straight line. Levels have Kumagai and Oba's correction (Phys. Rev. B 89, 195205), and count from that method's own band edges. The ions beyond the cell are added, as a second vibration that a point charge displaces, to the relaxation energies, Huang–Rhys factors, light, barriers and cross-sections. Cross-sections follow Alkauskas, Yan and Van de Walle (Phys. Rev. B 90, 075202), on each method's anharmonic curves. All take HSE06's electron–phonon coupling with the bands within 26 meV of the edge, uncorrected for the cell's charge, and a point charge's Sommerfeld factor at HSE06's harmonic mean mass. That analysis is by our own code. There is no spin–orbit coupling, dispersion term, vibrational entropy or narrowing of the gap by vibrations.", "lab_check": {"result": "This kind missed most of the marks that were set before it was compared with measurements. Only its levels passed. The figures are HSE06's, mostly for Si, Ge and GaN, and no gate oxide or silicon nitride was checked.", "levels": "Passed in HSE06 and DD-r²SCAN, and missed in the other two. 55 of 57 were found, and missed by 0.13 eV on average (10% of the gap), and by up to 0.67. DD-r²SCAN's missed by 0.13, HISS's by 0.18 and r²SCAN's by 0.28. Differences within a host missed by 0.14 eV, which is 90% of their mean size, though those over 0.2 eV had the right sign in 93% of pairs. The only three in oxides (Ga₂O₃ and ZnO) were all about 0.4 eV too shallow (34 to 71% of their depth). HSE06's gaps of GaN and AlN are 8% too narrow, and the other hybrids' 5 to 16% too wide. Oxides' gaps may be further off.", "relaxation_energies": "Missed. 20 were too large by 0.17 eV on average (53% of the measured mean), as an offset and not a factor, and the other hybrids' were larger still. In GaN about 0.07 eV of that comes from how the measured ones are defined. Changes within a host were good to 28%, and those over 0.1 eV had the right sign in 96% of pairs. Ten phonon energies were 37% too low, largely as they leave out the ions beyond the cell.", "light": "Missed. All 16 energies were too low, by 0.45 eV on average (17%; DD-r²SCAN's missed by 12% and HISS's by 11%) and by up to 1.3 in ZnO, though changes over 0.2 eV within a host all had the right sign. Ten widths in GaN were within 11% on average, but their order was unreliable.", "cross_sections": "Missed badly. 30 of 44 got a value. The 16 that release under three times their relaxation energy were off by a median factor of 10, and by up to 10⁵. The other 14 were off by a median factor of about 6,000, and by up to 10¹⁰ or more, nearly all too low, as were all 7 at attractive centres.", "barriers": "Missed. The cross-sections' own had a value for only 11, which missed by 0.02 eV on average, or as much as their size. Of the 16 classical barriers on the curves, 8 were under 0.1 eV, and the rest were 0.12 to 2.3 eV. So a high barrier or a small cross-section here doesn't show that the real capture is slow."}, "known_error": "A random sample, of 69 levels of 25 defects, was repeated in HSE06 in a cell about twice as large, at one k-point. In gaps over 2 eV the levels moved by 0.3% of the gap on average, the relaxation energies by 1.5% of their mean and the barriers by 5% of theirs. In narrower gaps those were 1.3%, 7% and 27%, the last mostly in a few cases. Cross-sections typically moved under twofold, but at worst by over 10⁵ (in Ge). By the later, fuller set of those repeats, about one in nine distances between the minima, and one in seven Huang–Rhys factors, moved by 10% or more. Searching 26 crossings in all coordinates changed their barriers by about 20% of their mean, and lowered 5 by over 0.1 eV. In a small cell, VASP's HSE06 repeated 172 sums of the two relaxation energies to 0.3% of their mean in the wider gaps, and to 0.5% in the narrower. In one more it ended in another electronic state, and was 55% higher. A barrier that rests on an extended curve is rough. Searching 61 defects again, with three times the random moves, found a lower state at 7 of their 183 stable charges (4%).", "definitions": "Q is the mass-weighted distance along the straight line from the higher charge's minimum (x = 0) to the lower's (x = 1). A charge's relaxation energy is its energy at the other's structure above its own minimum. Its phonon energy is from the cell's curvature along Q about that minimum, and its Huang–Rhys factor counts the phonons in its relaxation. A barrier on the curves is the least classical energy at which the two states meet, with the carrier at its band's edge. Tunnelling or a crossing off the line can make a real activation energy far lower, and a repulsive centre's field adds to it. Marcus's is (released − λ)²/4λ, for the mean relaxation energy λ, where the two are within twofold. A capture is inverted if it releases more than the final charge's relaxation energy. Light's energies are vertical ones, between the level and that band's edge. They're given where they lie in the gap and both charges keep the carrier on the defect, and don't show that it glows. A width is at half height, for a Gaussian. It takes one vibration along the line for all those in the cell, and so is narrower than they would give wherever soft and stiff ones both take part. A cross-section is for direct capture by many phonons alone, into one final structure, and is the coefficient over √(3kT/m), with the density-of-states mass. It leaves out capture through excited or hydrogen-like states, other vibrations, Auger capture and light, so a real one can be far larger. The carrier is taken to be in its band, though many oxides trap holes by themselves. A host's atom between the sites, with an empty site beside it, has sometimes just swung aside by about 1 Å, with its bonds whole. A small v is a vacancy.", "notes_with_values_in_HSE06_unless_they_name_another_method": ["Some of these results are doubtful; see the notes after them."], "band_gap_eV": {"HSE06": 7.82, "DD-r²SCAN": 10.58, "HISS": 8.97, "r²SCAN": 6.61}, "level_above_valence_band_eV": {"HSE06": 0.67, "DD-r²SCAN": 2.16, "HISS": 1.24, "r²SCAN": -0.3}, "distance_between_the_minima_u½Å": {"HSE06": 6.56, "DD-r²SCAN": 7.76, "HISS": 6.89, "r²SCAN": 6.34}, "longest_move_of_an_atom_Å": {"HSE06": 0.7, "DD-r²SCAN": 0.64, "HISS": 0.68, "r²SCAN": 0.7}, "part_of_each_relaxation_energy_from_ions_beyond_the_cell_eV": 0.33, "states": [{"charge": 3, "net_spin_μB": 0, "structure_in_HSE06": "One S lies between the sites, with 2 O at 1.56 to 1.73 Å. One Ga lies between the sites, with 4 O at 1.73 to 1.96 Å. A 4-fold site of Si is empty, 1.23 Å from the S and 2.12 Å from the Ga. A 2-fold site of O is empty, 1.16 Å from the S and 3.29 Å from the Ga. The two empty sites are 1.62 Å apart. Those two atoms are 3.18 Å apart.", "relaxation_energy_eV": {"HSE06": 2.2, "DD-r²SCAN": 2.64, "HISS": 2.54, "r²SCAN": 1.6}, "phonon_energy_meV": {"HSE06": 41, "DD-r²SCAN": 38, "HISS": 43, "r²SCAN": 37}, "Huang_Rhys_factor": {"HSE06": 48.0, "DD-r²SCAN": 63.0, "HISS": 54.0, "r²SCAN": 37.0}}, {"charge": 2, "net_spin_μB": 1, "structure_in_HSE06": "One S lies between the sites, with 1 O at 1.58 Å and 1 Si at 2.36 Å. One Ga lies between the sites, with 4 O at 1.74 to 2.01 Å. A 4-fold site of Si is empty, 1.55 Å from the S and 2.16 Å from the Ga. A 2-fold site of O is empty, 1.02 Å from the S and 3.36 Å from the Ga. The two empty sites are 1.62 Å apart. Those two atoms are 3.60 Å apart.", "relaxation_energy_eV": {"HSE06": 3.19, "DD-r²SCAN": 4.17, "HISS": 3.74, "r²SCAN": 3.0}, "phonon_energy_meV": {"HSE06": 22, "DD-r²SCAN": 26, "HISS": 23, "r²SCAN": 22}, "Huang_Rhys_factor": {"HSE06": 130.0, "DD-r²SCAN": 150.0, "HISS": 150.0, "r²SCAN": 120.0}}], "electron_capture": {"reaction": "Ga_Si–S_O(+3) + e⁻ → Ga_Si–S_O(+2)", "centre": "attractive", "energy_released_eV": {"HSE06": 7.15, "DD-r²SCAN": 8.42, "HISS": 7.73, "r²SCAN": 6.91}, "barrier_rests_on_an_extended_curve_in": "HSE06, DD-r²SCAN, HISS and r²SCAN", "barrier_on_the_curves_eV": {"HSE06": "over 2.5", "DD-r²SCAN": "over 2.5", "HISS": "over 2.5", "r²SCAN": "over 2.5"}, "Marcus's_barrier_eV": {"HSE06": 1.84, "DD-r²SCAN": 1.84, "HISS": 1.68, "r²SCAN": 2.31}, "emitted_light_eV": {"HSE06": 3.96, "DD-r²SCAN": 4.24, "HISS": 4.0, "r²SCAN": 3.9}, "doubts_on_the_cross_section": "An attractive centre often captures much faster through its hydrogen-like states.", "direct_multiphonon_cross_section_at_300_K_cm²": {"HSE06": "under 1e-24", "HISS": "under 1e-24", "r²SCAN": "under 1e-24"}, "in_HSE06": {"coupling_eV_per_u½Å": 0.0033, "coupling_taken_at": "Ga_Si–S_O(+2)", "Sommerfeld_factor_at_300_K": 76.0}}, "hole_capture": {"reaction": "Ga_Si–S_O(+2) + h⁺ → Ga_Si–S_O(+3)", "centre": "repulsive", "energy_released_eV": {"HSE06": 0.67, "DD-r²SCAN": 2.16, "HISS": 1.24, "r²SCAN": -0.3}, "barrier_on_the_curves_eV": {"DD-r²SCAN": 0.07}, "Marcus's_barrier_eV": {"HSE06": 0.38, "DD-r²SCAN": 0.11, "HISS": 0.29, "r²SCAN": 0.73}, "absorbed_light_that_frees_the_carrier_eV": {"HSE06": 3.86, "DD-r²SCAN": 6.34, "HISS": 4.98, "r²SCAN": 2.7}, "doubts_on_the_cross_section": "A point charge overstates the repulsion of so heavy or weakly screened a carrier.", "direct_multiphonon_cross_section_at_300_K_cm²": {"HSE06": "under 1e-24", "HISS": "under 1e-24", "r²SCAN": "under 1e-24"}, "in_HSE06": {"coupling_eV_per_u½Å": 0.0092, "coupling_taken_at": "Ga_Si–S_O(+2)", "Sommerfeld_factor_at_300_K": 9.7e-17}}, "agreement_between_methods": {"the_level_lies": {"in the gap's lower half": "HSE06, DD-r²SCAN and HISS", "outside the gap": "r²SCAN"}, "the_lower_barrier_on_the_curves_is": {"the hole's": "HSE06, DD-r²SCAN, HISS and r²SCAN"}, "the_electron's_capture_is": {"inverted": "HSE06, DD-r²SCAN, HISS and r²SCAN"}, "the_hole's_capture_is": {"not inverted": "HSE06, DD-r²SCAN, HISS and r²SCAN"}, "range_of_λ_among_the_hybrids_as_percent_of_its_mean": 23}, "atoms_in_HSE06": {"orbital_that_takes_the_carrier": "By Löwdin's projections at x = 0.5 and one k-point, which can make like atoms differ, it has 59% on S1 (mostly p), 16% on O1 (mostly p) and 13% on O2 (mostly p), and 0% on the half of the atoms that is furthest from the defect.", "bonds_and_near_distances_that_change_most_Å_from_+3_to_+2": ["O1–S1 1.726 → 2.778", "Si1–S1 2.753 → 2.356", "O1–Ga1 1.947 → 1.747", "Si2–O1 1.784 → 1.617", "O5–Ga1 1.957 → 2.012", "O4–Ga1 1.950 → 2.003"], "columns": "atom | place at x = 0, in Å from the defect's middle | move to x = 1, in Å | moments at x = 0 and 1, in μB | Bader charges likewise", "nearest_atoms": ["S1 | -0.07 -1.13 0.18 | -0.41 -0.23 0.07 | 0.00 0.67 | 1.28 0.61", "Ga1 | 0.97 1.82 -0.43 | 0.16 -0.04 -0.03 | 0.00 0.01 | 2.03 2.04", "O1 | 1.13 0.09 0.45 | 0.63 0.20 -0.23 | 0.00 0.04 | -1.33 -1.48", "O2 | -0.03 -1.29 -1.37 | -0.30 -0.13 0.05 | 0.00 0.17 | -1.41 -1.36", "Si1 | -2.48 -0.38 1.28 | 0.02 -0.11 -0.10 | 0.00 0.02 | 3.18 3.21", "O3 | -0.61 1.51 -1.05 | 0.12 0.05 0.00 | 0.00 0.01 | -1.46 -1.49", "O4 | 2.46 2.69 -1.34 | 0.06 0.15 -0.09 | 0.00 0.00 | -1.59 -1.61", "O5 | 1.31 3.48 0.56 | 0.05 0.03 -0.01 | 0.00 0.00 | -1.59 -1.62", "Si2 | 2.51 -0.37 1.48 | 0.16 0.07 -0.06 | 0.00 0.00 | 3.33 3.35", "O6 | 3.73 -0.50 0.49 | 0.40 -0.07 0.30 | 0.00 0.00 | -1.67 -1.67"]}, "curves_in_HSE06": {"columns": "x | Q in u½Å | the cell's energy in eV above its own minimum, of Ga_Si–S_O(+3) | of Ga_Si–S_O(+2). Brackets mark a point that the curve leaves out, as one charge's electrons are changing their state there or before it, and a dash one that wasn't obtained.", "points": ["-0.41 | -2.67 | 2.656 | –", "-0.32 | -2.12 | 1.448 | (4.519)", "-0.23 | -1.51 | 0.629 | (3.764)", "-0.17 | -1.08 | 0.287 | (3.439)", "0.00 | 0.00 | 0.000 | (2.861)", "0.17 | 1.09 | 0.166 | 2.015", "0.33 | 2.19 | 0.505 | 1.213", "0.50 | 3.28 | 0.881 | 0.643", "0.67 | 4.38 | 1.236 | 0.275", "0.83 | 5.47 | 1.560 | 0.068", "1.00 | 6.56 | 1.868 | 0.000", "1.24 | 8.13 | 2.337 | 0.142", "1.49 | 9.77 | (2.974) | 0.618", "1.72 | 11.31 | (3.851) | 1.430", "1.95 | 12.81 | (5.085) | 2.641"]}, "host_crystal": {"primitive_cell_Å": ["4.9192 0.0000 0.0000", "-2.4596 4.2602 0.0000", "0.0000 0.0000 5.4160"], "supercell_matrix": [[-2, 1, 0], [-2, -3, 0], [2, 1, 2]], "nearest_image_Å": 13, "means_over_directions_in_r²SCAN": {"optical_permittivity": 2.4, "static_permittivity": 4.5, "mean_longitudinal_optical_phonon_meV": 124}, "masses_of_one_band_and_valley_in_HSE06": {"electron": {"density_of_states": 0.49, "harmonic_mean": 0.49}, "hole": {"density_of_states": 4.2, "harmonic_mean": 3.0}}}, "notes_on_the_results": {"notes_with_values_in_HSE06_unless_they_name_another_method": ["This Ga_Si–S_O(+3) lies 0.06 eV above the lowest that was found at that charge. The level between the two charges' lowest states is at 0.73 eV from the valence band's edge.", "In Ga_Si–S_O(+3), S has left its site.", "In Ga_Si–S_O(+3), Ga has left its site.", "The search for starts, in HSE06 or r²SCAN, met a state a little under its own lowest Ga_Si–S_O(+3), at this charge or another, in which the host had rearranged further or another defect had formed. That state wasn't taken as a start.", "At the other charge's structure Ga_Si–S_O(+3) has a lower electronic state than the one whose values are given: by 0.12 eV in DD-r²SCAN (net spin 0 μB) and 0.08 eV in r²SCAN (net spin 0 μB).", "In Ga_Si–S_O(+2), S has left its site.", "In Ga_Si–S_O(+2), Ga has left its site.", "When the lowest Ga_Si–S_O(+3) was given an electron, it relaxed to a state 0.45 eV above the lowest Ga_Si–S_O(+2).", "In HSE06, DD-r²SCAN, HISS and r²SCAN the charge correction of Ga_Si–S_O(+3) is large or fits poorly, so the level is less sure.", "In HSE06, DD-r²SCAN, HISS and r²SCAN the carrier changes its orbital on the defect between the minima. The curves keep to one orbital, so barriers beyond that change are less sure.", "In HSE06, DD-r²SCAN, HISS and r²SCAN an atom moves by over 0.6 Å, so one straight vibration describes the change only roughly.", "In DD-r²SCAN an atom ended over 0.25 Å from its start, so the values are for another structure than HSE06's.", "In r²SCAN the level lies outside the gap, so one of the two charges would give up its carrier to a band.", "A level that involves a strongly relaxed state can depend on the cell. "]}, "run_times": ["HSE06 relaxation and search for lower electronic states in our DFT code, 4 runs (144 atoms): 20 to 27 s each on one H100.", "HSE06 in our DFT code: both charges' relaxations, the points of both curves, and the searches for lower electronic states (144 atoms): 304 s on one H100.", "HSE06 relaxation of the perfect supercell, and band edges in the primitive cell, in our DFT code (144 atoms): 15 s on one H200.", "HSE06 electron–phonon couplings with the band edges in our DFT code (144 atoms): 103 s on one H100.", "DD-r²SCAN in our DFT code: both charges' relaxations, the points of both curves, and the searches for lower electronic states (144 atoms): 244 s on one H100.", "DD-r²SCAN relaxation of the perfect supercell, and band edges in the primitive cell, in our DFT code (144 atoms): 14 s on one H200.", "HISS in our DFT code: both charges' relaxations, the points of both curves, and the searches for lower electronic states (144 atoms): 237 s on one H100.", "HISS relaxation of the perfect supercell, and band edges in the primitive cell, in our DFT code (144 atoms): 24 s on one H200.", "r²SCAN in our DFT code: both charges' relaxations, the points of both curves, and the searches for lower electronic states (144 atoms): 727 s on 32 vCPUs (AMD EPYC 9755).", "r²SCAN relaxation of the perfect supercell, and band edges in the primitive cell, in our DFT code (144 atoms): 10 s on 32 vCPUs (AMD EPYC)."]}